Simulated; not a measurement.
{"formula": "Hg3Te2Br2", "space_group": "I2_13", "property": "electronic permittivity and Born charges", "method": {"name": "HSE06 perturbation theory, with the ions held, on the structure from r²SCAN+rVV10", "program": "dft", "known_error": "In our tests of HSE06 on 19 crystals without moments, the electronic permittivity was typically 2% from the measured one, and at worst 35% too low."}, "notes": ["The indices and the reflectance, at normal incidence, hold well below the gap and above the vibrations, and the polarisability is by Clausius and Mossotti's relation.", "Tensors have x along a and y in the plane of a and b, and a Born tensor is that of the atom at its site's listed position, with a row for each direction of the field.", "The structure's stability wasn't tested in HSE06.", "The values leave out spin–orbit coupling.", "The remaining notes are on the crystal's structure and ground state.", "The gap in r²SCAN+rVV10 is typically 20 to 30% too narrow, by our tests."], "values": {"electronic_permittivity": 6.42, "refractive_index": 2.53, "principal_refractive_indices": [2.534, 2.534, 2.534], "birefringence": 0.0, "reflectance_below_the_gap": 0.188, "electronic_polarisability_Å3_per_formula_unit": 33.7, "electronic_permittivity_tensor": [[6.42, 0, 0], [0, 6.42, 0], [0, 0, 6.42]], "born_charges_e": [{"site": "Hg", "mean": 2.03, "tensor": [[1.7, 0, 0], [0, 2.32, -0.1], [0, -0.63, 2.08]]}, {"site": "Te", "mean": -1.02, "tensor": [[-1.02, 0.18, 0.33], [0.33, -1.02, 0.18], [0.18, 0.33, -1.02]]}, {"site": "Br", "mean": -2.03, "tensor": [[-2.03, 0.17, 0.44], [0.44, -2.03, 0.17], [0.17, 0.44, -2.03]]}]}, "structure": {"cell": {"a": 9.574}, "sites": [["Hg", "12b", 0.3084, 0, 0.25], ["Te", "8a", 0.2794, 0.2794, 0.2794], ["Br", "8a", 0.0199, 0.0199, 0.0199]], "relaxed_in": "r²SCAN+rVV10", "starting_structure": "a measured one from the Crystallography Open Database"}, "ground_state": {"method": "r²SCAN+rVV10", "program": "dft", "energy_above_hull_meV_per_atom": 0, "magnetic_order": "none"}, "run_times": {"this_property": ["HSE06 single point (14 atoms, 3×3×3 k-mesh): 31 s on 16 vCPUs (AMD EPYC).", "HSE06 DFPT permittivity and Born charges with their ground state (14 atoms, 3×3×3 k-mesh, further k-points of its own for the field's response): 2.9 min on 32 vCPUs (AMD EPYC).", "Together these used 1.7 vCPU-hours."]}}